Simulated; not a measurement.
{"formula": "Pd3Pt3Cu2", "space_group": "Pmmm", "property": "electric field gradients and quadrupole couplings", "method": {"name": "r²SCAN", "program": "dft", "known_error": "In our tests on 74 crystals, 83 quadrupole couplings of various elements lay typically 10% from the measured ones, and within 25% four times in five, though small ones can be far off."}, "notes": ["Spin–orbit coupling is left out, which can move the gradients at and beside Pt. In our tests it moved some heavy elements' by next to nothing, and Bi's in Bi₂Se₃ by over half."], "caution": "Some of these results are doubtful; see the notes after them.", "values": {"sites": null}, "structure": {"cell": {"a": 3.846, "b": 3.87, "c": 7.667}, "sites": [["Pd", "1a", 0, 0, 0], ["Pd", "1c", 0, 0, 0.5], ["Pd", "1f", 0.5, 0.5, 0], ["Pt", "1h", 0.5, 0.5, 0.5], ["Pt", "2r", 0, 0.5, 0.2498], ["Cu", "2s", 0.5, 0, 0.2495]], "relaxed_in": "r²SCAN", "starting_structure": "a calculated one from the Alexandria database"}, "ground_state": {"method": "r²SCAN", "program": "dft", "energy_above_hull_meV_per_atom": 7, "magnetic_order": "none"}, "notes_on_the_results": {"notes": ["The gradients are for atoms at rest. Vzz is the tensor's principal value of largest size, in 10²¹ V/m², and η its asymmetry. A site's number counts its element's sites in the structure's order. None is given as a value, since a gradient at Pt didn't settle.", "The gradient at Pt1 didn't settle, since its Vzz of about +1.07 changes by 0.36 on a coarser mesh of k-points.", "The gradient at Pt2 didn't settle, since its Vzz of about −0.81 changes by 0.31 on a coarser mesh of k-points.", "Vzz at other sites: Pd1 −1.06, Pd2 +0.40, Pd3 +1.19, Cu +0.13 (with η = 0.96, so of unsure sign). Vzz at Pd2 and Cu is unsure, since it changes much with the k-points.", "At another element's site that isn't called unsure, a coarser mesh of k-points may change the gradient by up to a quarter, or by 0.04 × 10²¹ V/m² where it is small."]}, "run_times": {"this_property": ["r²SCAN single point with electric field gradients, 2 runs (8 atoms, 800 eV cutoff): 35 s (1,584 k-points) and 73 s (3,564 k-points) on 16 vCPUs (AMD EPYC)."]}}